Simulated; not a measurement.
{"formula": "Ba3SnP3", "space_group": "P2_1/c", "property": "point defect", "of": {"defect": "O on P's site", "site": ["P", "4e", 0.3407, 0.0314, 0.0806]}, "method": {"name": "HSE06 supercell at one k-point, with the atoms held where r²SCAN+rVV10 left them after a search in PBEsol, and corrected for its size", "program": "VASP 6.6.1, with our DFT code for the band gap and the permittivities, and pydefect 0.10.1 for the correction"}, "notes": ["Only the nearest neighbours are listed, so longer bonds may be left out."], "caution": "Some of these results are doubtful; see the notes after them.", "values": {"host_band_gap_eV": 1.38, "stable_charges": null, "transition_levels": [{"charges": "+1/-1", "above_valence_band_eV": null, "below_conduction_band_eV": null}]}, "structure": {"cell": {"a": 8.819, "b": 12.697, "c": 8.625, "beta": 114.23}, "sites": [["Ba", "4e", 0.0001, 0.1648, 0.0088], ["Ba", "4e", 0.2321, 0.5696, 0.2016], ["Ba", "4e", 0.4396, 0.2053, 0.821], ["Sn", "4e", 0.3354, 0.5062, 0.8616], ["P", "4e", 0.1664, 0.1322, 0.433], ["P", "4e", 0.2574, 0.6972, 0.8749], ["P", "4e", 0.3407, 0.0314, 0.0806]], "relaxed_in": "r²SCAN+rVV10", "starting_structure": "a calculated one from the Materials Project"}, "ground_state": {"method": "r²SCAN+rVV10", "program": "our DFT code", "energy_above_hull_meV_per_atom": 0, "magnetic_order": "none"}, "notes_on_the_results": {"notes": ["Charges from +1 to −1 were calculated, in a supercell of 56 atoms whose images lie 9.5 Å apart. There, at one mean-value k-point, away from Γ, VASP relaxed twelve defect structures with PBEsol, and then, with r²SCAN+rVV10, the best at each charge that the defect held. A relaxation stops, often at its first step in the second functional, once it is predicted to gain under 4 meV more in the first or 8 meV in the second, and that gain is counted. One that runs out of steps may have up to 50 meV left. The size correction (after Kumagai and Oba) uses a static permittivity of 21 to 28 by axis. Of three sites it is on the one that is lowest at a charge of +1, by 0.15 and 0.38 eV in PBEsol. Its other charges were started only there, and on another site its levels may differ.", "VASP then ran HSE06 on two of the defect's structures and on the perfect cell, with the atoms held. Those are the states that were stable in r²SCAN or might become so, and the hybrid hasn't tested any other charge. The valence-band top is the perfect cell's highest level, moved by r²SCAN's step from its k-point to the true top, and the gap of 1.4 eV is HSE06's by our DFT code. These values leave out spin–orbit coupling, which hardly changes the ground state's gap.", "As the Fermi level rises through the gap, the defect's charge seems to go from +1 to −1. (+1/−1) isn't settled: at a charge of 0, its hole might trap itself in so polar a crystal, and no distortion that would trap it was calculated. Whatever that state's energy, the charges +1 and −1 cross 0.60 eV above the valence-band top and 0.78 eV below the conduction-band bottom, so the acceptor level is at least that deep. The charge of +1 may not be stable at all, since the state at a charge of 0 may lie lower.", "Counting from the valence-band top, the study from r²SCAN+rVV10's energies, in the same gap, has (+1/−1) unsettled at 0.59 eV.", "At a charge of +1, it has 1 Sn at 2.17 Å and 2 Ba at 2.58 to 2.60 Å, where P had 1 Sn at 2.49 Å, and lies 1.4 Å off the site. At a charge of −1, it has 3 Ba at 2.44 to 2.47 Å, where P had 1 Sn at 2.49 Å (of which 1 Sn is now 2.99 Å away), and lies 1.7 Å off the site.", "The remaining notes are on the crystal's structure and ground state.", "At its size, the gap in r²SCAN+rVV10 is typically 20 to 40% too narrow, by our tests, and can be under half the real one."], "on_the_method": {"known_error": "Twenty donors' levels were 0.13 eV from measured ones on average, but the eight deeper than 0.1 eV were 0.3 off and the worst 1.2."}}, "run_times": {"this_property": ["Our DFT code, r²SCAN single point (28 atoms, 12 k-points): 24 s on 4 vCPUs (AMD EPYC).", "Our DFT code, r²SCAN single point (28 atoms, 48 k-points): 22 s on 16 vCPUs (AMD EPYC).", "Our DFT code, r²SCAN single point with band energies, 3 runs (28 atoms, 12 k-points): from 11 s (bands at 10 k-points) to 31 s (bands at 49 k-points) on 16 vCPUs (AMD EPYC), summing to 57 s.", "Our DFT code, HSE06 single point with band energies (28 atoms, 10 k-points, bands at 6 k-points): 6.3 min on 32 vCPUs (AMD EPYC).", "Our DFT code, r²SCAN single point with band energies (28 atoms, 24 k-points, bands at 4 k-points): 14 s on 16 vCPUs (AMD EPYC).", "Our DFT code, r²SCAN DFPT Γ-point phonons, permittivity and Born charges with their ground state (28 atoms, 32 k-points, further k-points of its own for the field's response): 6.4 min on 16 vCPUs (AMD EPYC).", "pydefect, finite-size charge corrections, 13 runs: 3 s each on 4 vCPUs (AMD EPYC), summing to 39 s.", "Its runs, timed or not, include those on the perfect crystal, and the semilocal search for the defect's structures."]}}